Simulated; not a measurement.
{"formula": "Ag2GeTeS2", "space_group": "Imm2", "property": "surface energy and band edges", "of": {"face": "(1 0 1)", "terminations": ["half a plane of Ag, with Ge at 0.26 Å beneath it as cut", "half a plane of Ag, with Te at 2.38 Å beneath it as cut"]}, "method": {"name": "r²SCAN+rVV10 on a slab", "program": "dft"}, "notes": ["The cut leaves half of one plane on each side, and a face that ends in a whole plane can have very different values.", "The cut breaks 6.9 Ag–S (2.52 Å), 2.3 Ag–Te (2.81 Å) and 2.3 Ge–Te (2.66 Å) bonds per nm², for the two new faces together.", "The slab's two sides differ, so its energy and stress are their means, and any pair of numbers is in the order of the terminations.", "The slab is bare and stoichiometric. A learned potential (PET-OMat) chose its cut.", "The values leave out spin–orbit coupling.", "The remaining notes are on the crystal's structure and ground state.", "r²SCAN+rVV10 puts Cu's and Ag's filled d levels too high, so such a compound's gap is typically 0.6 to 1.1 eV too narrow, and can close."], "caution": "Some of these results are doubtful; see the notes after them.", "values": {"mean_surface_energy_J_per_m2": null, "ionisation_energy_eV": null, "electron_affinity_eV": null}, "structure": {"cell": {"a": 4.113, "b": 11.938, "c": 6.065}, "sites": [["Ag", "4d", 0, 0.3204, 0], ["Ge", "2a", 0, 0, 0.0779], ["Te", "2b", 0, 0.5, 0.3006], ["S", "4d", 0, 0.1577, 0.2643]], "relaxed_in": "r²SCAN+rVV10", "starting_structure": "a calculated one, made by putting other elements into a structure from the Materials Project or the Crystallography Open Database and relaxing it with the learned potential PET-OMat", "slab": {"atoms": 84, "thickness_A": 23.8, "surface_cell": {"a": 7.0, "b": 12.51, "gamma": 93.0}}}, "ground_state": {"method": "r²SCAN+rVV10", "program": "dft", "energy_above_hull_meV_per_atom": 37, "magnetic_order": "none"}, "notes_on_the_results": {"notes": ["As cut, the slab seems to have an electric field inside, from a polar cut or from charge that passes between its sides, and it wasn't relaxed. Another termination of this face needn't have one. Such a field tilts a slab's levels, and makes its energy depend on its thickness. So its figures are unreliable, and none is given as a value."], "on_the_method": {"known_error": "None applies, since it gives no value."}}, "run_times": {"this_property": ["The learned potential PET-OMat, first guess at the structure, which DFT may not use (6 atoms): 11 s on 4 vCPUs (Intel Xeon).", "The learned potential PET-OMat, screening and relaxations of candidate slabs, 4 runs (at most 128 atoms): from 31 s (1 face) to 3.1 min (14 faces) on 16 vCPUs, summing to 5.5 min.", "r²SCAN+rVV10 relaxation in a fixed cell, 4 runs (cell with vacuum, 6 steps): from 15 s (18 atoms, 24 k-points) to 43 s (48 atoms, 8 k-points) on 16 vCPUs (AMD EPYC), summing to 1.9 min.", "r²SCAN+rVV10 single point, 7 runs: from 15 s (6 atoms, 160 k-points) to 53 s (12 atoms, 112 k-points) on 4 vCPUs, summing to 3.7 min.", "r²SCAN+rVV10 single point, 13 runs: from 11 s (12 atoms, 120 k-points) to 4.7 min (84 atoms, 40 k-points, cell with vacuum) on 16 vCPUs, summing to 15 min.", "r²SCAN+rVV10 single point with band energies, 2 runs (cell with vacuum): 32 s (24 atoms, 35 k-points, bands at 26 k-points) and 50 s (48 atoms, 15 k-points, bands at 14 k-points) on 16 vCPUs (AMD EPYC).", "r²SCAN+rVV10 single point with band energies (6 atoms, 135 k-points, bands at 1 k-point): 7 s on 4 vCPUs (AMD EPYC).", "HSE06 single point with band energies (6 atoms, 135 k-points, bands at 1 k-point): 14 s on 16 vCPUs (AMD EPYC).", "HSE06 single point, 3 runs: from 17 s (6 atoms, 135 k-points) to 72 s (30 atoms, 6 k-points, cell with vacuum) on 16 vCPUs (AMD EPYC), summing to 2.0 min.", "Together these used 7.3 vCPU-hours.", "These runs were for 5 cuts of its faces together."]}}